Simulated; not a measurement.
{"formula": "TaNb4Zn", "space_group": "P4/mmm", "property": "orbital make-up of the electronic states", "method": {"name": "r²SCAN, with Löwdin's projections of the states", "program": "our DFT code", "known_error": "In our tests on 61 crystals, our DFT code and VASP agreed within 0.05 eV on a centre and 1 point on a share nine times in ten, but another choice of orbitals often changes a share by 10 to 60% of itself, and typically moves a centre by 0.1 eV, or by 0.3 for an early metal's d and 0.7 for a metal's p."}, "notes": ["Our DFT code projects the states on free atoms' orbitals, made orthogonal by Löwdin's method, and our own script averages over energy, so counts and shares are approximate.", "A shell's centre is the mean energy of the middle 80% of its filled states, over all its element's atoms, and its marks are the means around their 10% and 90% points. Its count includes its share of the bonds, so a formally empty shell has one too.", "In our tests against measurement (in arXiv:1505.05245 and arXiv:2007.11150), r²SCAN put the d states of Zn and Cd 1.6 to 3.2 eV too high.", "Energies are from the Fermi level, and states are counted down to −17 eV. A shell may have gaps between its marks, so its centre is a mean and needn't be a level. Weight in a distant band can pull a mark far out, and the centre too.", "Densities of states are of both spins, and are converged to about 5%, except beside narrow peaks and in dips. Those at the Fermi level are averaged over about 0.1 eV, so beside a steep edge they take in its tail.", "The rest of the states lies in shells that aren't named, such as most elements' outer s, or in no orbital, as between the atoms. Most metals' empty p shells aren't projected on, so their neighbours' counts and shares take in part of that weight.", "These states are calculated without spin–orbit coupling, which would split Ta 5d."], "values": {"filled_shells": {"Ta 5d": {"electrons_per_atom": 3.9, "centre_eV": -1.73, "lower_mark_eV": -3.3, "upper_mark_eV": -0.4}, "Nb 4d": {"electrons_per_atom": 4.4, "centre_eV": -1.71, "lower_mark_eV": -3.8, "upper_mark_eV": -0.4}, "Zn 3d": {"electrons_per_atom": 9.9, "centre_eV": -7.12, "lower_mark_eV": -7.3, "upper_mark_eV": -7.0}}, "states_at_the_fermi_level_per_eV_per_atom": 0.94, "mean_states_per_eV_per_atom_in_ranges_from_the_fermi_level": {"−1.5 to 0 eV": 1.3, "−0.3 to 0 eV": 1.13, "0 to 0.3 eV": 0.76, "0 to 1.5 eV": 0.67}, "shares_at_the_fermi_level_percent": {"Nb 4d": 70, "Ta 5d": 13, "the rest": 17}, "states_at_the_fermi_level_per_eV_per_atom_of_its_element": {"Ta 5d": 0.72, "Nb 4d": 0.98, "Zn 3d": 0.028}}, "structure": {"cell": {"a": 3.361, "c": 9.198}, "sites": [["Ta", "1a", 0, 0, 0], ["Nb", "2g", 0, 0, 0.3425], ["Nb", "2h", 0.5, 0.5, 0.1763], ["Zn", "1d", 0.5, 0.5, 0.5]], "relaxed_in": "r²SCAN", "starting_structure": "a calculated one from the Alexandria database"}, "ground_state": {"method": "r²SCAN", "program": "our DFT code", "energy_above_hull_meV_per_atom": 36, "magnetic_order": "none"}, "notes_on_the_results": {"notes": ["Within 1.5 eV of the Fermi level the density of states, per eV and atom and averaged over about 0.1 eV, is highest (1.65) at −1.45 eV. It stays above half of that from −2.08 to +0.08 eV, which reaches beyond those 1.5 eV. Within 1.5 eV of the Fermi level it is lowest (0.56) at +1.20 eV."]}, "run_times": {"this_property": ["Our DFT code, r²SCAN single point with density of states (6 atoms, 484 k-points, 2,800-point k-mesh for the density of states): 37 s on 4 vCPUs (AMD EPYC)."]}}